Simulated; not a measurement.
{"material": "amorphous Ti₀.₅Zr₀.₅O₁.₇₁N₀.₁₉ on 4H-SiC", "family": "amorphous insulators on GaN and silicon carbide", "design": {"channel": "4H-SiC", "host": "Zr", "guest": "Ti", "share": 0.5, "nitrogen": 0.1}, "what": "one periodic stack of amorphous Ti₀.₅Zr₀.₅O₁.₇₁N₀.₁₉ and 4H-SiC(0001), with two interfaces", "formula": "Ti17Zr17C120H24N8O68Si120", "method": "Quenched from the melt with the learned potential PET-MAD, and partly relaxed in r²SCAN with the channel's inner planes held. The barriers use this stack's line-up, HSE06 edges for the channel, and dielectric-dependent PBE0 edges for the vibrating glass. The channel is two mirrored halves, whose backs are capped with hydrogen and face each other across a gap.", "check_against_measurements": {"summary": "Barriers for holes were compared with 18 photoemission values from three groups, mostly of simple oxides on GaN. A change of insulator within one group's values was 0.63 eV off, against 1.03 eV for predicting no change, but among the metal oxides alone it was hardly better than predicting no change. Barriers for electrons failed the same check (1.6 eV off, no better than no change), and oxynitrides, the interface's own dipole and the other properties are unchecked.", "properties": {"barrier for holes": {"bar": "missed, with an error in a change of 0.63 eV, where 0.5 was allowed and predicting no change gives 1.03", "least_change_taken_as_resolved": "0.65 eV"}}, "failed": {"barrier for electrons": "an error in a change of 1.63 eV, against a bar of 0.50 and 1.60 for predicting no change"}}, "known_limit": "Against 12 measured cases on GaN and SiC, ten of this method's conduction edges were within about 0.8 eV, as often high as low. MgO's was about 3 eV too low, and that of an oxide of Al and Ti 1.5 eV too high. So a change in the barrier for electrons between insulators was no better than predicting none.", "caveats": ["By our own rule, a cell is partly crystallised if its cations' strongest Bragg peak is over half a perfect crystal's. Glassy ones have 0.15 to 0.4 of it, and some lie between.", "The hybrid's gaps of these glasses can miss those of real films by about 2 eV either way. Silica's is 9.9 eV against a measured 8.9 (Afanas'ev and Stesmans, 2000), and MgO's barriers on GaN are 2.3 eV for holes and 0.1 for electrons, against a measured 1.2 and 2.8 (Supardan and colleagues, 2019)."], "quench_ps": 13.8, "partly_crystallised": false, "strongest_bragg_peak_of_the_cations": 0.271, "barriers_ev": {"electrons": -0.717, "holes": 1.816}, "r2scan_gap_at_one_k_point_ev": 1.308, "largest_force_left_ev_angstrom": 0.06, "structure_from_learned_potential": {"lattice_angstrom": [[9.228, 5.328, 0.0], [-9.228, 5.328, 0.0], [0.0, 0.0, 43.217]], "sites_fractional": [["Si", 0.0003, 0.4987, 0.6334], ["Si", 0.17, 0.831, 0.6353], ["Si", 0.0042, 0.9965, 0.6346], ["Si", 0.1717, 0.3318, 0.6358], ["Si", 0.3329, 0.6625, 0.6325], ["Si", 0.335, 0.1664, 0.6338], ["Si", 0.504, 0.5016, 0.6351], ["Si", 0.6705, 0.8305, 0.6333], ["Si", 0.503, 0.9971, 0.6345], ["Si", 0.6678, 0.3294, 0.6351], ["Si", 0.8368, 0.6658, 0.6333], ["Si", 0.8355, 0.1651, 0.6355], ["C", 0.1667, 0.6651, 0.6191], ["C", 0.3359, 0.9982, 0.6204], ["C", 0.1675, 0.1649, 0.6195], ["C", 0.3357, 0.4977, 0.6193], ["C", 0.5021, 0.8311, 0.6196], ["C", 0.5037, 0.3335, 0.6201], ["C", 0.6702, 0.6649, 0.6191], ["C", 0.8369, 0.9997, 0.6204], ["C", 0.6686, 0.1644, 0.62], ["C", 0.8327, 0.4968, 0.6196], ["C", 0.0037, 0.8307, 0.6194], ["C", 0.0027, 0.3316, 0.6207], ["Si", 0.1662, 0.6665, 0.5758], ["Si", 0.3335, 0.9996, 0.5764], ["Si", 0.1666, 0.1666, 0.5762], ["Si", 0.3335, 0.499, 0.576], ["Si", 0.5005, 0.8332, 0.5759], ["Si", 0.5008, 0.3336, 0.5763], ["Si", 0.667, 0.6661, 0.5758], ["Si", 0.8342, 0.0004, 0.5764], ["Si", 0.6668, 0.1664, 0.5762], ["Si", 0.8328, 0.4993, 0.5759], ["Si", 0.0008, 0.8329, 0.576], ["Si", 0.0006, 0.3328, 0.5765], ["C", 0.1667, 0.5, 0.5614], ["C", 0.3333, 0.8333, 0.5614], ["C", 0.1667, 1.0, 0.5614], ["C", 0.3333, 0.3333, 0.5614], ["C", 0.5, 0.6667, 0.5614], ["C", 0.5, 0.1667, 0.5614], ["C", 0.6667, 0.5, 0.5614], ["C", 0.8333, 0.8333, 0.5614], ["C", 0.6667, 1.0, 0.5614], ["C", 0.8333, 0.3333, 0.5614], ["C", 0.0, 0.6667, 0.5614], ["C", 0.0, 0.1667, 0.5614], ["Si", 0.1667, 0.5, 0.5176], ["Si", 0.3333, 0.8333, 0.5176], ["Si", 0.1667, 1.0, 0.5176], ["Si", 0.3333, 0.3333, 0.5176], ["Si", 0.5, 0.6667, 0.5176], ["Si", 0.5, 0.1667, 0.5176], ["Si", 0.6667, 0.5, 0.5176], ["Si", 0.8333, 0.8333, 0.5176], ["Si", 0.6667, 1.0, 0.5176], ["Si", 0.8333, 0.3333, 0.5176], ["Si", 0.0, 0.6667, 0.5176], ["Si", 0.0, 0.1667, 0.5176], ["C", 0.1667, 0.6667, 0.503], ["C", 0.3333, 0.0, 0.503], ["C", 0.1667, 0.1667, 0.503], ["C", 0.3333, 0.5, 0.503], ["C", 0.5, 0.8333, 0.503], ["C", 0.5, 0.3333, 0.503], ["C", 0.6667, 0.6667, 0.503], ["C", 0.8333, 0.0, 0.503], ["C", 0.6667, 0.1667, 0.503], ["C", 0.8333, 0.5, 0.503], ["C", 0.0, 0.8333, 0.503], ["C", 0.0, 0.3333, 0.503], ["Si", 0.1667, 0.6667, 0.4593], ["Si", 0.3333, 0.0, 0.4593], ["Si", 0.1667, 0.1667, 0.4593], ["Si", 0.3333, 0.5, 0.4593], ["Si", 0.5, 0.8333, 0.4593], ["Si", 0.5, 0.3333, 0.4593], ["Si", 0.6667, 0.6667, 0.4593], ["Si", 0.8333, 0.0, 0.4593], ["Si", 0.6667, 0.1667, 0.4593], ["Si", 0.8333, 0.5, 0.4593], ["Si", 0.0, 0.8333, 0.4593], ["Si", 0.0, 0.3333, 0.4593], ["C", 1.0, 0.5, 0.4449], ["C", 0.1667, 0.8333, 0.4449], ["C", 0.0, 0.0, 0.4449], ["C", 0.1667, 0.3333, 0.4449], ["C", 0.3333, 0.6667, 0.4449], ["C", 0.3333, 0.1667, 0.4449], ["C", 0.5, 0.5, 0.4449], ["C", 0.6667, 0.8333, 0.4449], ["C", 0.5, 1.0, 0.4449], ["C", 0.6667, 0.3333, 0.4449], ["C", 0.8333, 0.6667, 0.4449], ["C", 0.8333, 0.1667, 0.4449], ["Si", 1.0, 0.5, 0.4011], ["Si", 0.1667, 0.8333, 0.4011], ["Si", 0.0, 0.0, 0.4011], ["Si", 0.1667, 0.3333, 0.4011], ["Si", 0.3333, 0.6667, 0.4011], ["Si", 0.3333, 0.1667, 0.4011], ["Si", 0.5, 0.5, 0.4011], ["Si", 0.6667, 0.8333, 0.4011], ["Si", 0.5, 1.0, 0.4011], ["Si", 0.6667, 0.3333, 0.4011], ["Si", 0.8333, 0.6667, 0.4011], ["Si", 0.8333, 0.1667, 0.4011], ["C", 0.1667, 0.6667, 0.3865], ["C", 0.3333, 0.0, 0.3865], ["C", 0.1667, 0.1667, 0.3865], ["C", 0.3333, 0.5, 0.3865], ["C", 0.5, 0.8333, 0.3865], ["C", 0.5, 0.3333, 0.3865], ["C", 0.6667, 0.6667, 0.3865], ["C", 0.8333, 0.0, 0.3865], ["C", 0.6667, 0.1667, 0.3865], ["C", 0.8333, 0.5, 0.3865], ["C", 0.0, 0.8333, 0.3865], ["C", 0.0, 0.3333, 0.3865], ["H", 0.1667, 0.6667, 0.3617], ["H", 0.3333, 0.0, 0.3617], ["H", 0.1667, 0.1667, 0.3617], ["H", 0.3333, 0.5, 0.3617], ["H", 0.5, 0.8333, 0.3617], ["H", 0.5, 0.3333, 0.3617], ["H", 0.6667, 0.6667, 0.3617], ["H", 0.8333, 0.0, 0.3617], ["H", 0.6667, 0.1667, 0.3617], ["H", 0.8333, 0.5, 0.3617], ["H", 0.0, 0.8333, 0.3617], ["H", 0.0, 0.3333, 0.3617], ["Si", 0.0028, 0.5022, 0.9998], ["Si", 0.1695, 0.8396, 0.999], ["Si", 0.0044, 0.0051, 0.9993], ["Si", 0.1702, 0.3386, 0.9997], ["Si", 0.3343, 0.6725, 0.9994], ["Si", 0.338, 0.172, 0.9994], ["Si", 0.5026, 0.5068, 0.9999], ["Si", 0.6705, 0.8401, 0.9992], ["Si", 0.503, 0.006, 0.9999], ["Si", 0.6704, 0.339, 0.0], ["Si", 0.8372, 0.6711, 0.0], ["Si", 0.8348, 0.1705, 0.9986], ["C", 0.1682, 0.6715, 0.014], ["C", 0.3365, 0.0051, 0.0143], ["C", 0.1712, 0.1715, 0.0138], ["C", 0.3359, 0.5064, 0.0141], ["C", 0.502, 0.8379, 0.0137], ["C", 0.5026, 0.3385, 0.0141], ["C", 0.6698, 0.6728, 0.0142], ["C", 0.837, 0.0049, 0.0136], ["C", 0.6687, 0.1708, 0.0144], ["C", 0.8365, 0.5038, 0.0146], ["C", 0.003, 0.8379, 0.0141], ["C", 0.0018, 0.3347, 0.0144], ["Si", 0.1668, 0.6675, 0.0579], ["Si", 0.3339, 0.0009, 0.0581], ["Si", 0.1675, 0.1674, 0.0579], ["Si", 0.3337, 0.5014, 0.058], ["Si", 0.5003, 0.834, 0.0579], ["Si", 0.5003, 0.334, 0.058], ["Si", 0.6672, 0.668, 0.058], ["Si", 0.834, 0.0009, 0.0577], ["Si", 0.6671, 0.1674, 0.0581], ["Si", 0.8339, 0.5005, 0.0581], ["Si", 0.0005, 0.834, 0.0579], ["Si", 1.0, 0.3332, 0.0579], ["C", 0.1667, 0.5, 0.0727], ["C", 0.3333, 0.8333, 0.0727], ["C", 0.1667, 1.0, 0.0727], ["C", 0.3333, 0.3333, 0.0727], ["C", 0.5, 0.6667, 0.0727], ["C", 0.5, 0.1667, 0.0727], ["C", 0.6667, 0.5, 0.0727], ["C", 0.8333, 0.8333, 0.0727], ["C", 0.6667, 1.0, 0.0727], ["C", 0.8333, 0.3333, 0.0727], ["C", 0.0, 0.6667, 0.0727], ["C", 0.0, 0.1667, 0.0727], ["Si", 0.1667, 0.5, 0.1165], ["Si", 0.3333, 0.8333, 0.1165], ["Si", 0.1667, 1.0, 0.1165], ["Si", 0.3333, 0.3333, 0.1165], ["Si", 0.5, 0.6667, 0.1165], ["Si", 0.5, 0.1667, 0.1165], ["Si", 0.6667, 0.5, 0.1165], ["Si", 0.8333, 0.8333, 0.1165], ["Si", 0.6667, 1.0, 0.1165], ["Si", 0.8333, 0.3333, 0.1165], ["Si", 0.0, 0.6667, 0.1165], ["Si", 0.0, 0.1667, 0.1165], ["C", 0.1667, 0.6667, 0.1311], ["C", 0.3333, 0.0, 0.1311], ["C", 0.1667, 0.1667, 0.1311], ["C", 0.3333, 0.5, 0.1311], ["C", 0.5, 0.8333, 0.1311], ["C", 0.5, 0.3333, 0.1311], ["C", 0.6667, 0.6667, 0.1311], ["C", 0.8333, 0.0, 0.1311], ["C", 0.6667, 0.1667, 0.1311], ["C", 0.8333, 0.5, 0.1311], ["C", 0.0, 0.8333, 0.1311], ["C", 0.0, 0.3333, 0.1311], ["Si", 0.1667, 0.6667, 0.1748], ["Si", 0.3333, 0.0, 0.1748], ["Si", 0.1667, 0.1667, 0.1748], ["Si", 0.3333, 0.5, 0.1748], ["Si", 0.5, 0.8333, 0.1748], ["Si", 0.5, 0.3333, 0.1748], ["Si", 0.6667, 0.6667, 0.1748], ["Si", 0.8333, 0.0, 0.1748], ["Si", 0.6667, 0.1667, 0.1748], ["Si", 0.8333, 0.5, 0.1748], ["Si", 0.0, 0.8333, 0.1748], ["Si", 0.0, 0.3333, 0.1748], ["C", 1.0, 0.5, 0.1892], ["C", 0.1667, 0.8333, 0.1892], ["C", 0.0, 0.0, 0.1892], ["C", 0.1667, 0.3333, 0.1892], ["C", 0.3333, 0.6667, 0.1892], ["C", 0.3333, 0.1667, 0.1892], ["C", 0.5, 0.5, 0.1892], ["C", 0.6667, 0.8333, 0.1892], ["C", 0.5, 1.0, 0.1892], ["C", 0.6667, 0.3333, 0.1892], ["C", 0.8333, 0.6667, 0.1892], ["C", 0.8333, 0.1667, 0.1892], ["Si", 1.0, 0.5, 0.233], ["Si", 0.1667, 0.8333, 0.233], ["Si", 0.0, 0.0, 0.233], ["Si", 0.1667, 0.3333, 0.233], ["Si", 0.3333, 0.6667, 0.233], ["Si", 0.3333, 0.1667, 0.233], ["Si", 0.5, 0.5, 0.233], ["Si", 0.6667, 0.8333, 0.233], ["Si", 0.5, 1.0, 0.233], ["Si", 0.6667, 0.3333, 0.233], ["Si", 0.8333, 0.6667, 0.233], ["Si", 0.8333, 0.1667, 0.233], ["C", 0.1667, 0.6667, 0.2476], ["C", 0.3333, 0.0, 0.2476], ["C", 0.1667, 0.1667, 0.2476], ["C", 0.3333, 0.5, 0.2476], ["C", 0.5, 0.8333, 0.2476], ["C", 0.5, 0.3333, 0.2476], ["C", 0.6667, 0.6667, 0.2476], ["C", 0.8333, 0.0, 0.2476], ["C", 0.6667, 0.1667, 0.2476], ["C", 0.8333, 0.5, 0.2476], ["C", 0.0, 0.8333, 0.2476], ["C", 0.0, 0.3333, 0.2476], ["H", 0.1667, 0.6667, 0.2724], ["H", 0.3333, 0.0, 0.2724], ["H", 0.1667, 0.1667, 0.2724], ["H", 0.3333, 0.5, 0.2724], ["H", 0.5, 0.8333, 0.2724], ["H", 0.5, 0.3333, 0.2724], ["H", 0.6667, 0.6667, 0.2724], ["H", 0.8333, 0.0, 0.2724], ["H", 0.6667, 0.1667, 0.2724], ["H", 0.8333, 0.5, 0.2724], ["H", 0.0, 0.8333, 0.2724], ["H", 0.0, 0.3333, 0.2724], ["O", 0.211, 0.8467, 0.7352], ["Ti", 0.1671, 0.5393, 0.8233], ["N", 0.8402, 0.8847, 0.7877], ["N", 0.6684, 0.3402, 0.9596], ["O", 0.348, 0.406, 0.7338], ["O", 0.6745, 0.8174, 0.6707], ["Ti", 0.1024, 0.6703, 0.7632], ["O", 0.5329, 0.1789, 0.8523], ["O", 0.4242, 0.3507, 0.8487], ["O", 0.1795, 0.6851, 0.9089], ["Ti", 0.495, 0.0063, 0.8786], ["O", 0.1756, 0.8299, 0.6736], ["N", 0.5057, 0.5095, 0.675], ["Zr", 0.8538, 0.3075, 0.7682], ["O", 0.3505, 0.0161, 0.9106], ["O", 0.0201, 0.0123, 0.9615], ["O", 0.1901, 0.9881, 0.7964], ["O", 0.7644, 0.0607, 0.7383], ["O", 0.8217, 0.297, 0.8545], ["Zr", 0.3591, 0.1464, 0.8271], ["Zr", 0.6702, 0.1489, 0.7032], ["O", 0.7586, 0.4407, 0.7836], ["Zr", 0.6835, 0.3649, 0.8703], ["Zr", 0.2169, 0.3237, 0.7692], ["Ti", 0.4964, 0.6485, 0.8082], ["O", 0.9905, 0.4977, 0.6715], ["O", 0.3628, 0.6727, 0.837], ["Ti", 0.3972, 0.8578, 0.8207], ["O", 0.5056, 0.8881, 0.9083], ["N", 0.1882, 0.8606, 0.9593], ["O", 0.1058, 0.0276, 0.7362], ["O", 0.6419, 0.2167, 0.7516], ["O", 0.0113, 0.9778, 0.6716], ["Zr", 0.1909, 0.4941, 0.9312], ["O", 0.7794, 0.5463, 0.8471], ["O", 0.6947, 0.679, 0.8997], ["O", 0.8445, 0.6635, 0.6721], ["O", 0.7568, 0.1183, 0.795], ["Ti", 0.3197, 0.8435, 0.9362], ["O", 0.1782, 0.1806, 0.9005], ["O", 0.6647, 0.7476, 0.8353], ["O", 0.0395, 0.2969, 0.7434], ["O", 0.3462, 0.1693, 0.9603], ["O", 0.6756, 0.5192, 0.7222], ["Ti", 0.3577, 0.3384, 0.6941], ["Ti", 0.591, 0.0069, 0.7671], ["O", 0.076, 0.604, 0.8471], ["Ti", 0.2696, 0.3277, 0.8716], ["O", 0.84, 0.4992, 0.9058], ["Ti", 0.9065, 0.995, 0.7508], ["Zr", 0.0801, 0.414, 0.7033], ["O", 0.888, 0.0331, 0.8434], ["O", 0.4844, 0.9776, 0.7302], ["O", 0.6722, 0.8597, 0.9609], ["O", 0.6794, 0.3238, 0.6738], ["Zr", 0.9295, 0.2176, 0.8711], ["O", 0.5755, 0.9534, 0.846], ["Ti", 0.5165, 0.202, 0.9347], ["Ti", 0.0382, 0.9941, 0.8147], ["N", 0.002, 0.4842, 0.9605], ["Zr", 0.3485, 0.7834, 0.7066], ["O", 0.5108, 0.9939, 0.6728], ["Ti", 0.6286, 0.6874, 0.7019], ["Ti", 0.856, 0.349, 0.9383], ["O", 0.8593, 0.3615, 0.7202], ["Zr", 0.5757, 0.3843, 0.7582], ["Zr", 0.1563, 0.0224, 0.9296], ["O", 0.9655, 0.6437, 0.7234], ["O", 0.0077, 0.8521, 0.8994], ["O", 0.3238, 0.93, 0.85], ["N", 0.5435, 0.8296, 0.7897], ["O", 0.1933, 0.5983, 0.7286], ["O", 0.1239, 0.3591, 0.8479], ["O", 0.947, 0.8189, 0.8399], ["O", 0.5404, 0.3471, 0.9074], ["O", 0.511, 0.5154, 0.9621], ["Zr", 0.8019, 0.6522, 0.8069], ["O", 0.4451, 0.0251, 0.7909], ["O", 0.0491, 0.1356, 0.785], ["Zr", 0.0138, 0.6689, 0.8843], ["O", 0.4279, 0.2192, 0.7265], ["O", 0.2416, 0.7304, 0.7936], ["N", 0.1858, 0.338, 0.6757], ["O", 0.6467, 0.1695, 0.9067], ["O", 0.8159, 0.0164, 0.9004], ["Zr", 0.6693, 0.5432, 0.9342], ["N", 0.8137, 0.166, 0.9587], ["O", 0.5046, 0.7283, 0.7197], ["O", 0.3193, 0.6631, 0.6698], ["O", 0.0366, 0.4779, 0.7869], ["O", 0.8282, 0.1665, 0.6737], ["O", 0.3775, 0.2526, 0.784], ["O", 0.5922, 0.5618, 0.7869], ["O", 0.173, 0.1268, 0.8426], ["O", 0.5027, 0.0069, 0.9608], ["O", 0.3045, 0.4936, 0.7965], ["Ti", 0.8254, 0.5119, 0.7], ["O", 0.9805, 0.7125, 0.7813], ["Zr", 0.8278, 0.8492, 0.8769], ["Zr", 0.3115, 0.0499, 0.7538], ["Zr", 0.0303, 0.8566, 0.7046], ["O", 0.1834, 0.3544, 0.9622], ["O", 0.831, 0.6665, 0.9623], ["O", 0.3265, 0.6806, 0.9605], ["O", 0.8343, 0.8354, 0.7236], ["Ti", 0.6875, 0.0005, 0.9346], ["Ti", 0.7322, 0.9396, 0.8147], ["O", 0.3108, 0.4764, 0.8975], ["O", 0.9975, 0.3506, 0.9082], ["O", 0.3362, 0.1797, 0.671]]}, "structure_after_r2scan": {"lattice_angstrom": [[9.228, 5.328, 0.0], [-9.228, 5.328, 0.0], [0.0, 0.0, 43.217]], "sites_fractional": [["Si", 0.9968, 0.4984, 0.6339], ["Si", 0.167, 0.8302, 0.6357], ["Si", 0.001, 0.9954, 0.635], ["Si", 0.1688, 0.3311, 0.6353], ["Si", 0.3307, 0.6632, 0.6323], ["Si", 0.3324, 0.1661, 0.6332], ["Si", 0.5, 0.5002, 0.6347], ["Si", 0.6659, 0.8292, 0.6339], ["Si", 0.5009, 0.9971, 0.634], ["Si", 0.664, 0.3281, 0.6347], ["Si", 0.8333, 0.6647, 0.6333], ["Si", 0.8336, 0.1661, 0.6361], ["C", 0.1637, 0.6644, 0.6195], ["C", 0.3333, 0.9976, 0.6207], ["C", 0.1644, 0.1636, 0.6195], ["C", 0.3329, 0.4976, 0.6193], ["C", 0.4999, 0.8309, 0.6194], ["C", 0.501, 0.3329, 0.6198], ["C", 0.6674, 0.6648, 0.6194], ["C", 0.8338, 0.9993, 0.6214], ["C", 0.6673, 0.1644, 0.6201], ["C", 0.83, 0.4964, 0.6198], ["C", 0.0008, 0.83, 0.6198], ["C", 0.0003, 0.3318, 0.6209], ["Si", 0.1655, 0.6663, 0.5759], ["Si", 0.333, 0.9992, 0.5763], ["Si", 0.1659, 0.1662, 0.5761], ["Si", 0.3331, 0.499, 0.5759], ["Si", 0.5002, 0.8331, 0.5758], ["Si", 0.5006, 0.3337, 0.5761], ["Si", 0.6665, 0.666, 0.5758], ["Si", 0.8336, 0.0003, 0.5766], ["Si", 0.667, 0.1664, 0.5762], ["Si", 0.8324, 0.4992, 0.5759], ["Si", 0.0005, 0.8327, 0.5761], ["Si", 0.0002, 0.3328, 0.5765], ["C", 0.1667, 0.5, 0.5614], ["C", 0.3333, 0.8333, 0.5614], ["C", 0.1667, 1.0, 0.5614], ["C", 0.3333, 0.3333, 0.5614], ["C", 0.5, 0.6667, 0.5614], ["C", 0.5, 0.1667, 0.5614], ["C", 0.6667, 0.5, 0.5614], ["C", 0.8333, 0.8333, 0.5614], ["C", 0.6667, 1.0, 0.5614], ["C", 0.8333, 0.3333, 0.5614], ["C", 0.0, 0.6667, 0.5614], ["C", 0.0, 0.1667, 0.5614], ["Si", 0.1667, 0.5, 0.5176], ["Si", 0.3333, 0.8333, 0.5176], ["Si", 0.1667, 1.0, 0.5176], ["Si", 0.3333, 0.3333, 0.5176], ["Si", 0.5, 0.6667, 0.5176], ["Si", 0.5, 0.1667, 0.5176], ["Si", 0.6667, 0.5, 0.5176], ["Si", 0.8333, 0.8333, 0.5176], ["Si", 0.6667, 1.0, 0.5176], ["Si", 0.8333, 0.3333, 0.5176], ["Si", 0.0, 0.6667, 0.5176], ["Si", 0.0, 0.1667, 0.5176], ["C", 0.1667, 0.6667, 0.503], ["C", 0.3333, 0.0, 0.503], ["C", 0.1667, 0.1667, 0.503], ["C", 0.3333, 0.5, 0.503], ["C", 0.5, 0.8333, 0.503], ["C", 0.5, 0.3333, 0.503], ["C", 0.6667, 0.6667, 0.503], ["C", 0.8333, 0.0, 0.503], ["C", 0.6667, 0.1667, 0.503], ["C", 0.8333, 0.5, 0.503], ["C", 0.0, 0.8333, 0.503], ["C", 0.0, 0.3333, 0.503], ["Si", 0.1667, 0.6667, 0.4593], ["Si", 0.3333, 0.0, 0.4593], ["Si", 0.1667, 0.1667, 0.4593], ["Si", 0.3333, 0.5, 0.4593], ["Si", 0.5, 0.8333, 0.4593], ["Si", 0.5, 0.3333, 0.4593], ["Si", 0.6667, 0.6667, 0.4593], ["Si", 0.8333, 0.0, 0.4593], ["Si", 0.6667, 0.1667, 0.4593], ["Si", 0.8333, 0.5, 0.4593], ["Si", 0.0, 0.8333, 0.4593], ["Si", 0.0, 0.3333, 0.4593], ["C", 1.0, 0.5, 0.4449], ["C", 0.1667, 0.8333, 0.4449], ["C", 0.0, 0.0, 0.4449], ["C", 0.1667, 0.3333, 0.4449], ["C", 0.3333, 0.6667, 0.4449], ["C", 0.3333, 0.1667, 0.4449], ["C", 0.5, 0.5, 0.4449], ["C", 0.6667, 0.8333, 0.4449], ["C", 0.5, 1.0, 0.4449], ["C", 0.6667, 0.3333, 0.4449], ["C", 0.8333, 0.6667, 0.4449], ["C", 0.8333, 0.1667, 0.4449], ["Si", 1.0, 0.5, 0.4011], ["Si", 0.1667, 0.8333, 0.4011], ["Si", 0.0, 0.0, 0.4011], ["Si", 0.1667, 0.3333, 0.4011], ["Si", 0.3333, 0.6667, 0.4011], ["Si", 0.3333, 0.1667, 0.4011], ["Si", 0.5, 0.5, 0.4011], ["Si", 0.6667, 0.8333, 0.4011], ["Si", 0.5, 1.0, 0.4011], ["Si", 0.6667, 0.3333, 0.4011], ["Si", 0.8333, 0.6667, 0.4011], ["Si", 0.8333, 0.1667, 0.4011], ["C", 0.1667, 0.6667, 0.3865], ["C", 0.3333, 0.0, 0.3865], ["C", 0.1667, 0.1667, 0.3865], ["C", 0.3333, 0.5, 0.3865], ["C", 0.5, 0.8333, 0.3865], ["C", 0.5, 0.3333, 0.3865], ["C", 0.6667, 0.6667, 0.3865], ["C", 0.8333, 0.0, 0.3865], ["C", 0.6667, 0.1667, 0.3865], ["C", 0.8333, 0.5, 0.3865], ["C", 0.0, 0.8333, 0.3865], ["C", 0.0, 0.3333, 0.3865], ["H", 0.1667, 0.6667, 0.3617], ["H", 0.3333, 0.0, 0.3617], ["H", 0.1667, 0.1667, 0.3617], ["H", 0.3333, 0.5, 0.3617], ["H", 0.5, 0.8333, 0.3617], ["H", 0.5, 0.3333, 0.3617], ["H", 0.6667, 0.6667, 0.3617], ["H", 0.8333, 0.0, 0.3617], ["H", 0.6667, 0.1667, 0.3617], ["H", 0.8333, 0.5, 0.3617], ["H", 0.0, 0.8333, 0.3617], ["H", 0.0, 0.3333, 0.3617], ["Si", 0.9994, 0.4988, 0.9999], ["Si", 0.1662, 0.8361, 0.9995], ["Si", 0.0013, 0.0018, 0.9997], ["Si", 0.1677, 0.3357, 1.0], ["Si", 0.3313, 0.6689, 0.9997], ["Si", 0.3349, 0.1688, 0.9996], ["Si", 0.5002, 0.5036, 0.0], ["Si", 0.6675, 0.8371, 0.9997], ["Si", 0.4999, 0.0025, 0.0004], ["Si", 0.6672, 0.3355, 0.0], ["Si", 0.8335, 0.6679, 1.0], ["Si", 0.8317, 0.1671, 0.999], ["C", 0.1655, 0.6682, 0.0141], ["C", 0.3339, 0.0024, 0.0145], ["C", 0.1686, 0.1689, 0.0138], ["C", 0.3339, 0.5036, 0.0141], ["C", 0.4992, 0.8348, 0.0139], ["C", 0.4999, 0.3357, 0.0141], ["C", 0.6671, 0.6702, 0.0142], ["C", 0.8346, 0.002, 0.0138], ["C", 0.666, 0.168, 0.0145], ["C", 0.8337, 0.5013, 0.0145], ["C", 0.9996, 0.8346, 0.0142], ["C", 0.9996, 0.3321, 0.0145], ["Si", 0.1662, 0.6668, 0.058], ["Si", 0.3334, 0.0005, 0.0582], ["Si", 0.1671, 0.167, 0.0579], ["Si", 0.3334, 0.5009, 0.058], ["Si", 0.4996, 0.8333, 0.058], ["Si", 0.4999, 0.3334, 0.058], ["Si", 0.6668, 0.6676, 0.058], ["Si", 0.8337, 0.0004, 0.0579], ["Si", 0.6665, 0.1669, 0.0582], ["Si", 0.8334, 0.5, 0.0581], ["Si", 0.9998, 0.8333, 0.058], ["Si", 0.9995, 0.3326, 0.058], ["C", 0.1667, 0.5, 0.0727], ["C", 0.3333, 0.8333, 0.0727], ["C", 0.1667, 1.0, 0.0727], ["C", 0.3333, 0.3333, 0.0727], ["C", 0.5, 0.6667, 0.0727], ["C", 0.5, 0.1667, 0.0727], ["C", 0.6667, 0.5, 0.0727], ["C", 0.8333, 0.8333, 0.0727], ["C", 0.6667, 1.0, 0.0727], ["C", 0.8333, 0.3333, 0.0727], ["C", 0.0, 0.6667, 0.0727], ["C", 0.0, 0.1667, 0.0727], ["Si", 0.1667, 0.5, 0.1165], ["Si", 0.3333, 0.8333, 0.1165], ["Si", 0.1667, 1.0, 0.1165], ["Si", 0.3333, 0.3333, 0.1165], ["Si", 0.5, 0.6667, 0.1165], ["Si", 0.5, 0.1667, 0.1165], ["Si", 0.6667, 0.5, 0.1165], ["Si", 0.8333, 0.8333, 0.1165], ["Si", 0.6667, 1.0, 0.1165], ["Si", 0.8333, 0.3333, 0.1165], ["Si", 0.0, 0.6667, 0.1165], ["Si", 0.0, 0.1667, 0.1165], ["C", 0.1667, 0.6667, 0.1311], ["C", 0.3333, 0.0, 0.1311], ["C", 0.1667, 0.1667, 0.1311], ["C", 0.3333, 0.5, 0.1311], ["C", 0.5, 0.8333, 0.1311], ["C", 0.5, 0.3333, 0.1311], ["C", 0.6667, 0.6667, 0.1311], ["C", 0.8333, 0.0, 0.1311], ["C", 0.6667, 0.1667, 0.1311], ["C", 0.8333, 0.5, 0.1311], ["C", 0.0, 0.8333, 0.1311], ["C", 0.0, 0.3333, 0.1311], ["Si", 0.1667, 0.6667, 0.1748], ["Si", 0.3333, 0.0, 0.1748], ["Si", 0.1667, 0.1667, 0.1748], ["Si", 0.3333, 0.5, 0.1748], ["Si", 0.5, 0.8333, 0.1748], ["Si", 0.5, 0.3333, 0.1748], ["Si", 0.6667, 0.6667, 0.1748], ["Si", 0.8333, 0.0, 0.1748], ["Si", 0.6667, 0.1667, 0.1748], ["Si", 0.8333, 0.5, 0.1748], ["Si", 0.0, 0.8333, 0.1748], ["Si", 0.0, 0.3333, 0.1748], ["C", 1.0, 0.5, 0.1892], ["C", 0.1667, 0.8333, 0.1892], ["C", 0.0, 0.0, 0.1892], ["C", 0.1667, 0.3333, 0.1892], ["C", 0.3333, 0.6667, 0.1892], ["C", 0.3333, 0.1667, 0.1892], ["C", 0.5, 0.5, 0.1892], ["C", 0.6667, 0.8333, 0.1892], ["C", 0.5, 1.0, 0.1892], ["C", 0.6667, 0.3333, 0.1892], ["C", 0.8333, 0.6667, 0.1892], ["C", 0.8333, 0.1667, 0.1892], ["Si", 1.0, 0.5, 0.233], ["Si", 0.1667, 0.8333, 0.233], ["Si", 0.0, 0.0, 0.233], ["Si", 0.1667, 0.3333, 0.233], ["Si", 0.3333, 0.6667, 0.233], ["Si", 0.3333, 0.1667, 0.233], ["Si", 0.5, 0.5, 0.233], ["Si", 0.6667, 0.8333, 0.233], ["Si", 0.5, 1.0, 0.233], ["Si", 0.6667, 0.3333, 0.233], ["Si", 0.8333, 0.6667, 0.233], ["Si", 0.8333, 0.1667, 0.233], ["C", 0.1667, 0.6667, 0.2476], ["C", 0.3333, 0.0, 0.2476], ["C", 0.1667, 0.1667, 0.2476], ["C", 0.3333, 0.5, 0.2476], ["C", 0.5, 0.8333, 0.2476], ["C", 0.5, 0.3333, 0.2476], ["C", 0.6667, 0.6667, 0.2476], ["C", 0.8333, 0.0, 0.2476], ["C", 0.6667, 0.1667, 0.2476], ["C", 0.8333, 0.5, 0.2476], ["C", 0.0, 0.8333, 0.2476], ["C", 0.0, 0.3333, 0.2476], ["H", 0.1667, 0.6667, 0.2724], ["H", 0.3333, 0.0, 0.2724], ["H", 0.1667, 0.1667, 0.2724], ["H", 0.3333, 0.5, 0.2724], ["H", 0.5, 0.8333, 0.2724], ["H", 0.5, 0.3333, 0.2724], ["H", 0.6667, 0.6667, 0.2724], ["H", 0.8333, 0.0, 0.2724], ["H", 0.6667, 0.1667, 0.2724], ["H", 0.8333, 0.5, 0.2724], ["H", 0.0, 0.8333, 0.2724], ["H", 0.0, 0.3333, 0.2724], ["O", 0.1876, 0.8225, 0.7373], ["Ti", 0.1448, 0.5174, 0.8222], ["N", 0.8262, 0.8755, 0.7873], ["N", 0.6639, 0.3341, 0.9595], ["O", 0.3515, 0.3933, 0.7355], ["O", 0.6616, 0.8122, 0.6716], ["Ti", 0.075, 0.6474, 0.7627], ["O", 0.5125, 0.1603, 0.8534], ["O", 0.4008, 0.3298, 0.8476], ["O", 0.1764, 0.6785, 0.9092], ["Ti", 0.4804, 0.9888, 0.8777], ["O", 0.1658, 0.8245, 0.6743], ["N", 0.4961, 0.504, 0.6749], ["Zr", 0.8172, 0.2913, 0.7701], ["O", 0.3414, 0.0065, 0.9114], ["O", 0.0153, 0.0063, 0.9619], ["O", 0.1709, 0.9659, 0.7971], ["O", 0.7341, 0.0419, 0.7369], ["O", 0.8057, 0.2752, 0.8541], ["Zr", 0.3395, 0.1273, 0.8272], ["Zr", 0.6489, 0.1375, 0.7037], ["O", 0.7293, 0.4187, 0.7836], ["Zr", 0.6723, 0.3462, 0.8705], ["Zr", 0.1973, 0.3042, 0.7676], ["Ti", 0.4737, 0.6291, 0.8076], ["O", 0.979, 0.4921, 0.6722], ["O", 0.3423, 0.6514, 0.8363], ["Ti", 0.3732, 0.8348, 0.8203], ["O", 0.4973, 0.8799, 0.9088], ["N", 0.1828, 0.8534, 0.9598], ["O", 0.093, 0.0132, 0.737], ["O", 0.6083, 0.1921, 0.7524], ["O", 0.0057, 0.9762, 0.6723], ["Zr", 0.184, 0.4862, 0.9312], ["O", 0.744, 0.5161, 0.8448], ["O", 0.6866, 0.6687, 0.8994], ["O", 0.836, 0.6603, 0.6723], ["O", 0.7325, 0.0951, 0.7942], ["Ti", 0.3143, 0.8366, 0.9368], ["O", 0.1636, 0.1705, 0.9012], ["O", 0.6418, 0.7264, 0.8333], ["O", 0.015, 0.2547, 0.741], ["O", 0.3417, 0.164, 0.9605], ["O", 0.6601, 0.5079, 0.7218], ["Ti", 0.348, 0.333, 0.6938], ["Ti", 0.5674, 0.982, 0.7657], ["O", 0.0563, 0.5812, 0.8478], ["Ti", 0.254, 0.314, 0.8717], ["O", 0.8338, 0.4915, 0.9047], ["Ti", 0.8956, 0.9898, 0.7506], ["Zr", 0.0369, 0.369, 0.7012], ["O", 0.8658, 0.0136, 0.8438], ["O", 0.4533, 0.9547, 0.7304], ["O", 0.667, 0.8558, 0.9614], ["O", 0.6701, 0.3203, 0.6737], ["Zr", 0.9176, 0.2019, 0.8717], ["O", 0.5564, 0.9331, 0.8456], ["Ti", 0.5103, 0.193, 0.9349], ["Ti", 0.0215, 0.9741, 0.8149], ["N", 0.9945, 0.4781, 0.9604], ["Zr", 0.3188, 0.7499, 0.7085], ["O", 0.5121, 0.9977, 0.6721], ["Ti", 0.6147, 0.6794, 0.702], ["Ti", 0.8498, 0.3425, 0.9382], ["O", 0.8323, 0.3476, 0.7224], ["Zr", 0.547, 0.3678, 0.7564], ["Zr", 0.1499, 0.0142, 0.9302], ["O", 0.9465, 0.6328, 0.7239], ["O", 0.0015, 0.844, 0.8999], ["O", 0.3048, 0.9058, 0.8512], ["N", 0.5213, 0.8096, 0.7893], ["O", 0.1591, 0.5626, 0.7278], ["O", 0.1088, 0.3411, 0.8481], ["O", 0.9233, 0.7962, 0.8405], ["O", 0.5322, 0.3363, 0.9076], ["O", 0.5083, 0.5096, 0.9622], ["Zr", 0.7742, 0.631, 0.807], ["O", 0.4236, 0.0002, 0.7918], ["O", 0.0391, 0.1222, 0.787], ["Zr", 0.0117, 0.6612, 0.8849], ["O", 0.4079, 0.1984, 0.7254], ["O", 0.2162, 0.7054, 0.794], ["N", 0.178, 0.3337, 0.6757], ["O", 0.6394, 0.1596, 0.9075], ["O", 0.8075, 0.0069, 0.9016], ["Zr", 0.6634, 0.5342, 0.934], ["N", 0.808, 0.1617, 0.959], ["O", 0.4861, 0.7101, 0.7212], ["O", 0.3197, 0.6644, 0.6696], ["O", 0.0112, 0.4509, 0.7869], ["O", 0.8338, 0.1793, 0.675], ["O", 0.3576, 0.229, 0.7836], ["O", 0.5688, 0.5443, 0.7857], ["O", 0.152, 0.0987, 0.8441], ["O", 0.4981, 0.0011, 0.9613], ["O", 0.2792, 0.4701, 0.7957], ["Ti", 0.8101, 0.5027, 0.6993], ["O", 0.9557, 0.686, 0.7827], ["Zr", 0.8225, 0.8404, 0.8782], ["Zr", 0.2984, 0.0308, 0.7539], ["Zr", 0.0163, 0.8463, 0.7042], ["O", 0.1791, 0.3503, 0.9623], ["O", 0.8237, 0.6602, 0.9623], ["O", 0.3211, 0.6744, 0.9607], ["O", 0.8216, 0.8304, 0.7239], ["Ti", 0.6796, 0.9948, 0.9353], ["Ti", 0.7131, 0.9217, 0.8146], ["O", 0.3004, 0.4656, 0.8971], ["O", 0.9881, 0.342, 0.9082], ["O", 0.3339, 0.1819, 0.6705]]}, "definitions": "The barrier for holes is the channel's valence edge less the insulator's, and that for electrons is the insulator's conduction edge less the channel's. By our own rule, the glass's valence edge passes over one filled level for every 20 anions, which in oxides usually puts it 0.2 to 0.7 eV under the highest, and with nitrogen can put it further. Its conduction edge passes over up to as many empty levels that are spread over fewer than ten atoms.", "run_times": ["r²SCAN and HSE06 on the channel's crystal (8 atoms): 8 s on 16 vCPUs (Intel Xeon).", "melt, quench and vibrations of the glass with PET-MAD, 6 runs (99 atoms): 1,446 to 2,014 s each on 4 vCPUs (AMD EPYC).", "r²SCAN relaxation of the glass in the DFT code, 6 runs (99 atoms): 172 to 672 s each on 16 vCPUs (AMD EPYC).", "levels of the glass in the DFT code, once with HSE06 and twice with dielectric-dependent PBE0, 6 runs (99 atoms): 223 to 360 s each on 16 vCPUs (AMD EPYC, Intel Xeon).", "melt and quench of the insulator on the channel with PET-MAD, 10 runs (278 atoms): 1,147 to 1,935 s each on 16 vCPUs (AMD EPYC, Intel Xeon).", "r²SCAN relaxation of the stack in the DFT code, 10 runs (374 atoms): 203 to 492 s each on 16 vCPUs (AMD EPYC)."]}